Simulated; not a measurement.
{"formula": "YBiO3", "space_group": "Pnma", "property": "lattice thermal conductivity", "of": {"temperature_K": 300}, "method": {"name": "the phonons' Boltzmann equation with three-phonon, four-phonon and isotope scattering, and wave-like tunnelling between branches, on forces from r²SCAN", "program": "The DFT code, phono3py 4.13 and FourPhonon 1.3, with our own scripts for the force constants", "known_error": "In our test of r²SCAN near 300 K on 44 crystals that are bonded in three dimensions, it lay typically 13% above single crystals' measured values and 50% above polycrystals', and one in ten was off by a factor of 2."}, "notes": ["The crystal is taken as perfectly ordered, and any mixing of its elements on one kind of site, as in a solid solution, would usually lower the conductivity, and greatly if their masses differ widely.", "The conductivity is a mean over directions, for the perfect lattice as it is at 0 K, whether or not that survives to this temperature.", "The force constants were fitted to the forces in 70 randomly displaced supercells, with Born charges found by perturbation theory with r²SCAN.", "The strongest bonds set the cubic forces' share, which says little of a loosely held atom.", "The carriers' medians are weighted by the heat that each mode carries, and that of the free path needn't be the product of the other two. These medians follow whichever modes still carry the heat, so more scattering can raise them.", "Branches are counted from the lowest at each wavevector.", "The phonons' mesh has 315 wavevectors, and a listed mode's share of the heat is that of all its equivalent wavevectors together. The modes nearest Γ also stand for the longer waves that the mesh misses, so their shares, and those of the lowest frequencies, depend on the mesh.", "Tunnelling between branches is in the conductivity, and is left out of the shares of the heat and of the medians.", "The grains' walls are taken to scatter every phonon. The values by axis within one grain have the bulk crystal's tunnelling.", "An element's sites are numbered in the order in which the structure lists them.", "Wavevectors q are in the reciprocal axes of the conventional cell.", "The vibrations are calculated without spin–orbit coupling, which can shift them with such heavy atoms.", "The remaining notes are on the crystal's structure and ground state.", "With spin–orbit coupling a gap in r²SCAN is usually too narrow, so it needn't be nearer the real one than the gap without."], "values": {"conductivity_W_per_m_K": 4.7, "conductivity_by_axis_W_per_m_K": {"a": 4.5, "b": 4.6, "c": 5.2}, "isotopically_pure_conductivity_W_per_m_K": 4.8, "conductivity_in_100_nm_grains_W_per_m_K": 3.2, "conductivity_by_axis_within_one_100_nm_grain_W_per_m_K": {"a": 3.2, "b": 3.4, "c": 3.2}, "frequency_below_which_heat_is_carried_in_100_nm_grains_cm-1": {"50%": 71, "90%": 204}, "percent_of_heat_by_the_lowest_three_branches_in_100_nm_grains": 44, "lattice_thermal_diffusivity_mm2_per_s": 2.0, "isochoric_heat_capacity_MJ_per_m3_K": 2.34, "heat_carriers": {"median_free_path_nm": 32, "median_speed_km_per_s": 2.2, "median_lifetime_ps": 15, "percent_of_heat_capacity_that_carries_half_the_heat": 0.87}, "frequency_below_which_heat_is_carried_cm-1": {"50%": 49, "90%": 178}, "percent_of_heat_by_frequency_cm-1": {"0 to 25": 13, "25 to 50": 39, "50 to 75": 16, "75 to 100": 9, "100 to 125": 3, "125 to 150": 6, "150 to 175": 4, "175 to 200": 3, "200 to 225": 2, "225 to 250": 1, "over 250": 4}, "percent_of_heat_by_branch": {"1": 17, "2": 24, "3": 21, "4": 3, "5": 3, "6": 2, "7 to 60": 31}, "modes_that_carry_the_most_heat": [{"branch": 3, "at": "q = (0, 0, 1/9)", "equivalent_wavevectors": 2, "frequency_cm-1": 33, "speed_km_per_s": 5.0, "lifetime_ps": 77, "percent_of_heat": 5.7}, {"branch": 2, "at": "q = (1/7, 0, 1/9)", "equivalent_wavevectors": 4, "frequency_cm-1": 28, "speed_km_per_s": 2.8, "lifetime_ps": 69, "percent_of_heat": 3.2}, {"branch": 2, "at": "q = (0, 0, 1/9)", "equivalent_wavevectors": 2, "frequency_cm-1": 19, "speed_km_per_s": 2.9, "lifetime_ps": 120, "percent_of_heat": 3.0}, {"branch": 3, "at": "q = (1/7, 0, 0)", "equivalent_wavevectors": 2, "frequency_cm-1": 39, "speed_km_per_s": 4.8, "lifetime_ps": 31, "percent_of_heat": 2.8}, {"branch": 3, "at": "q = (0, 1/5, 1/9)", "equivalent_wavevectors": 4, "frequency_cm-1": 50, "speed_km_per_s": 4.0, "lifetime_ps": 24, "percent_of_heat": 2.5}, {"branch": 3, "at": "q = (1/7, 0, 1/9)", "equivalent_wavevectors": 4, "frequency_cm-1": 48, "speed_km_per_s": 4.2, "lifetime_ps": 22, "percent_of_heat": 2.3}, {"branch": 3, "at": "q = (0, 1/5, 0)", "equivalent_wavevectors": 2, "frequency_cm-1": 36, "speed_km_per_s": 3.9, "lifetime_ps": 38, "percent_of_heat": 2.3}, {"branch": 2, "at": "q = (0, 1/5, 0)", "equivalent_wavevectors": 2, "frequency_cm-1": 24, "speed_km_per_s": 3.0, "lifetime_ps": 63, "percent_of_heat": 2.3}], "heat_capacity_weighted_anharmonic_linewidth_percent_of_frequency": 2.2, "cubic_forces_at_classical_thermal_displacements_percent_of_harmonic": 17, "four_phonon_percent_of_heat_carrying_phonons_scattering": 9, "tunnelling_percent_of_conductivity": 7}, "structure": {"cell": {"a": 6.233, "b": 8.395, "c": 5.755}, "sites": [["Y", "4a", 0, 0, 0], ["Bi", "4c", 0.0302, 0.25, 0.4875], ["O", "4c", 0.4486, 0.25, 0.6484], ["O", "8d", 0.1798, 0.567, 0.6638]], "relaxed_in": "r²SCAN", "starting_structure": "a calculated one from the Alexandria database"}, "ground_state": {"method": "r²SCAN", "program": "dft", "energy_above_hull_meV_per_atom": 53, "magnetic_order": "none"}, "notes_on_the_results": {"notes": ["The conductivity would be 10% higher without four-phonon scattering, and unchanged in the relaxation-time approximation.", "Our own correction for the longest sound waves, which phono3py's mesh samples poorly, gives 14% of the conductivity.", "Tunnelling isn't calculated again for the mean values without four-phonon scattering, with one isotope of each element and in grains, but is held at 0.35 W/(m K).", "By the fitted force constants, the lowest optical mode at Γ is 64 cm⁻¹, moving the atoms mostly along a, with 80% of its kinetic energy on Bi and 16% on Y; and the lowest mode of the waves that double the cell, at q = (1/2, 0, 1/2), is 32 cm⁻¹, moving the atoms mostly along b, with 76% of its kinetic energy on Bi, 13% on Y and 11% on O (10% on O2). Under 40 cm⁻¹ the fit can be off by tens of cm⁻¹, and can hide a weak instability.", "A separate calculation of its harmonic spectrum, by frozen waves, found no imaginary mode at its own wavevectors.", "The remaining notes are on the crystal's structure and ground state.", "Without spin–orbit coupling, a wide gap in r²SCAN of an oxide of Bi is typically within about 10% of the measured edge of absorption."]}, "run_times": {"this_property": ["Drawing of randomly displaced supercells: 2 s on 4 vCPUs (Intel Xeon).", "r²SCAN single point, 62 runs: from 8 s (80 atoms, 4 k-points) to 40 s (100 atoms, 6 k-points) on 16 vCPUs, summing to 20 min.", "r²SCAN single point, 12 runs (60 atoms, 4 k-points): 22 to 28 s each on 4 vCPUs (AMD EPYC), summing to 4.9 min.", "r²SCAN DFPT permittivity and Born charges with their ground state (20 atoms, 36 k-points, further k-points of its own for the field's response): 27 s on 16 vCPUs (AMD EPYC).", "phono3py and FourPhonon, phonon Boltzmann transport with three-phonon scattering and randomly sampled four-phonon processes, after a fit of force constants to given forces (20 atoms, 315 three-phonon q-points): 10 min on 16 vCPUs (AMD EPYC).", "Together these used 8.7 vCPU-hours."]}}